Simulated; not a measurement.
{"formula": "Ti2V2O7", "space_group": "C2/m", "property": "surface energy and band edges", "of": {"face": "(1 1 0)", "termination": "2 O, with V at 0.56 Å beneath it as cut"}, "method": {"name": "r²SCAN+U (U = 1.4 eV on Ti and 1 eV on V) on a slab", "program": "dft"}, "notes": ["The cut breaks 14.9 V–O (2.07 to 2.10 Å) and 7.5 Ti–O (2.16 Å) bonds per nm², for the two new faces together.", "In the slab, the orbitals that have a U started from the crystal's own filling. The free atoms were slightly shaken. The outer ions' other fillings weren't searched, and one may lie lower.", "The slab is bare and stoichiometric. A learned potential (PET-OMat) chose its cut and starting positions, from which r²SCAN+U relaxed it.", "The remaining notes are on the crystal's structure and ground state.", "In our tests on oxides, the gap in r²SCAN with a U missed measured ones by 0.5 eV on average, and was about as often too wide as too narrow.", "r²SCAN+U can choose the wrong magnetic order, or give one to a crystal that really has none."], "caution": "Some of these results are doubtful; see the notes after them.", "structure": {"cell": {"a": 6.231, "b": 8.45, "c": 5.125, "beta": 98.86}, "sites": [["Ti", "4i", 0.2597, 0, 0.3989], ["V", "4g", 0, 0.3115, 0], ["O", "2c", 0, 0, 0.5], ["O", "4i", 0.4307, 0, 0.7421], ["O", "8j", 0.2333, 0.1845, 0.2061]], "relaxed_in": "r²SCAN+U (U = 1.4 eV on Ti and 1 eV on V)", "starting_structure": "a calculated one from the Alexandria database", "slab": {"atoms": 66, "thickness_A": 14.9, "surface_cell": {"a": 5.13, "b": 10.5, "gamma": 95.2}}}, "values": {"surface_energy_J_per_m2": null, "ionisation_energy_eV": null, "electron_affinity_eV": null}, "ground_state": {"method": "r²SCAN+U", "program": "dft", "energy_above_hull_meV_per_atom": 89, "magnetic_order": "antiferromagnetic"}, "notes_on_the_results": {"notes": ["The slab, or the cell that it's set against, may not have kept the crystal's state of spins and orbitals. So its figures are unreliable, and none is given as a value."], "on_the_method": {"known_error": "None applies, since it gives no value."}}, "run_times": {"this_property": ["The learned potential PET-OMat, first guess at the structure, which DFT may not use (22 atoms): 11 s on 4 vCPUs (AMD EPYC).", "The learned potential PET-OMat, screening and relaxations of candidate slabs, 4 runs: from 80 s (at most 96 atoms, 1 face) to 7.0 min (at most 96 atoms, 9 faces) on 16 vCPUs, summing to 16 min.", "r²SCAN+U relaxation in a fixed cell, 7 runs (spin-polarised): from 52 s (22 atoms, 40 k-points, 10 steps) to 4.0 min (44 atoms, 12 k-points, cell with vacuum, 17 steps) on 16 vCPUs (AMD EPYC), summing to 18 min.", "r²SCAN+U single point, 8 runs (spin-polarised): from 10 s (22 atoms, 48 k-points) to 1.7 min (66 atoms, 18 k-points, cell with vacuum) on 16 vCPUs (AMD EPYC), summing to 7.0 min.", "r²SCAN+U single point (22 atoms, 40 k-points, spin-polarised): 43 s on 4 vCPUs (AMD EPYC).", "r²SCAN+U single point with band energies (22 atoms, 36 k-points, bands at 1 k-point, spin-polarised): 26 s on 4 vCPUs (AMD EPYC).", "HSE06 single point with band energies (22 atoms, 36 k-points, bands at 4 k-points, spin-polarised): 61 s on 16 vCPUs (AMD EPYC).", "Together these used 11 vCPU-hours.", "These runs were for 4 cuts of its faces together."]}}